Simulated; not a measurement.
{"formula": "SrLa2Rh", "space_group": "P6_3/mmc", "property": "electric field gradients and quadrupole couplings", "method": {"name": "r²SCAN", "program": "dft", "known_error": "These runs use the DFT code's usual PAW data, as the ground state did."}, "notes": ["The gradients are for atoms at rest. Vzz is the tensor's principal value of largest size. A coupling is the size of eQVzz/h, for the isotope's tabulated quadrupole moment Q (Stone, IAEA, INDC(NDS)-0833, 2021).", "The gradients are those of the magnetic state, whose order, uneven filling of the orbitals or slight distortion can give a site a gradient or an asymmetry that the structure's symmetry forbids. Where it makes a site's atoms differ, the largest is given. An NQR line leaves out the hyperfine field of that order, which would split it.", "The remaining notes are on the crystal's structure and ground state.", "r²SCAN can give a metal moments that are too large, or that the real one lacks, and can choose the wrong order."], "caution": "Some of these results are doubtful; see the notes after them.", "values": {"sites": {"Sr": {"Vzz_1e21_V_per_m2": 0.01}, "La": {"Vzz_1e21_V_per_m2": 1.42, "asymmetry": 0.0, "Vzz_axis": "along c", "isotope": "139La", "quadrupole_coupling_size_MHz": 7.07, "highest_NQR_line_MHz": 1.51}, "Rh": {"Vzz_1e21_V_per_m2": -2.07, "asymmetry": 0.0}}}, "structure": {"cell": {"a": 4.201, "c": 20.623}, "sites": [["Sr", "2c", "1/3", "2/3", 0.25], ["La", "4f", "1/3", "2/3", 0.5742], ["Rh", "2a", 0, 0, 0]], "relaxed_in": "r²SCAN", "starting_structure": "a calculated one from the Alexandria database"}, "ground_state": {"method": "r²SCAN", "program": "dft", "energy_above_hull_meV_per_atom": null, "magnetic_order": "ferromagnetic", "kind_of_order_is_decided_in_this_method": false}, "notes_on_the_results": {"notes": ["At Sr and Rh, a coarser mesh of k-points may change the gradient by up to a quarter, or by 0.04 × 10²¹ V/m² where it is small.", "At Sr the asymmetry comes out as 0.00, and 87Sr's coupling and highest NQR line as 0.075 and 0.012 MHz. Only Vzz is given as a value, and it shows only that the gradient is near zero, since in a metal so small a one may be mostly the k-mesh's noise.", "The remaining notes are on the crystal's structure and ground state.", "We don't give the energy above the hull, which is in doubt."]}, "run_times": {"this_property": ["r²SCAN single point with electric field gradients (8 atoms, 1,452 k-points, spin-polarised): 9.7 min on 4 vCPUs (Intel Xeon).", "r²SCAN single point with electric field gradients on a coarser k-mesh as a check (8 atoms, 900 k-points, spin-polarised): 5.8 min on 4 vCPUs (Intel Xeon).", "Together these used 62 vCPU-minutes."]}}